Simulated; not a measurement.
{"formula": "Nb7S8", "space_group": "P3m1", "property": "surface energy and work function", "of": {"face": "(1 0 -1 1)", "terminations": ["S, with S at 0.26 Å and Nb3S at 0.71 Å beneath it as cut", "2 S, with Nb at 0.42 Å beneath it as cut"]}, "method": {"name": "r²SCAN on a slab", "program": "dft", "known_error": "In our r²SCAN tests, work functions were 0.2 eV too low on average and up to 0.7 (37 faces of 16 crystals), and five elements' mean surface energies within 21% of measurement; compounds' are untested."}, "notes": ["The surface stress is rough: in our test on one face of a metal, it went from 0.8 to 1.9 N/m with the mesh and the thickness.", "The cut breaks 17.0 Nb–S (2.48 to 2.63 Å) and 8.5 Nb–Nb (3.24 to 3.41 Å) bonds per nm², for the two new faces together.", "The slab's two sides differ, so its energy and stress are their means, and any pair of numbers is in the order of the terminations.", "The slab is bare and stoichiometric. A learned potential (PET-OMat) chose its cut and starting positions, from which r²SCAN relaxed it, with its middle held. A reconstruction may have been missed, and no other thickness was tried."], "caution": "The crystal's structure or ground state is in some doubt; see the notes after the results.", "structure": {"cell": {"a": 6.782, "c": 6.372}, "sites": [["Nb", "1a", 0, 0, 0], ["Nb", "3d", 0.473, 0.527, 0.4922], ["Nb", "3d", 0.526, 0.474, 0.9913], ["S", "1b", "1/3", "2/3", 0.2005], ["S", "1c", "2/3", "1/3", 0.6973], ["S", "3d", 0.1636, 0.8364, 0.7522], ["S", "3d", 0.8376, 0.1624, 0.259]], "relaxed_in": "r²SCAN", "starting_structure": "a calculated one from the Materials Project", "slab": {"atoms": 45, "thickness_A": 13.0, "surface_cell": {"a": 6.78, "b": 9.31, "gamma": 68.6}}}, "values": {"mean_surface_energy_J_per_m2": 0.87, "work_function_eV": [3.92, 3.79], "mean_tensile_surface_stress_averaged_over_directions_N_per_m": 1.3, "outer_atoms_move_out_from_slab_middle_A": [{"S": -0.05}, {"S": 0.05}]}, "ground_state": {"method": "r²SCAN", "program": "dft", "energy_above_hull_meV_per_atom": 54, "magnetic_order": "none", "kind_of_order_is_decided_in_this_method": false}, "notes_on_the_results": {"notes": ["Another cut of this face gives 0.97 J/m², as the mean of its two sides.", "The remaining notes are on the crystal's structure and ground state.", "The magnetic order is undecided, since the lowest states are too close to rank with confidence."]}, "run_times": {"this_property": ["The learned potential PET-OMat, first guess at the structure, which DFT may not use (15 atoms): 9 s on 4 vCPUs (AMD EPYC).", "The learned potential PET-OMat, screening and relaxations of candidate slabs, 3 runs (at most 112 atoms): from 2.5 min to 3.4 min (both of those: 1 face) on 16 vCPUs, summing to 8.6 min.", "r²SCAN relaxation in a fixed cell, 4 runs (36 k-points, cell with vacuum): from 39 s (30 atoms, 5 steps) to 2.1 min (45 atoms, 10 steps) on 16 vCPUs (AMD EPYC), summing to 5.1 min.", "r²SCAN single point (45 atoms, 64 k-points, cell with vacuum): 5 s on one H100 GPU.", "r²SCAN single point, 4 runs: from 14 s (15 atoms, 704 k-points) to 58 s (15 atoms, 1,024 k-points) on 16 vCPUs, summing to 2.1 min.", "r²SCAN single point, 2 runs: 2.7 min (15 atoms, 864 k-points) and 4.3 min (45 atoms, 64 k-points, cell with vacuum) on 4 vCPUs.", "Together these used 4.7 vCPU-hours and 5 s of an H100.", "These runs were for 4 cuts of its faces together."]}}